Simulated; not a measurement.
{"fragment": "H", "formula": "H", "covered_by": "B*, 32 in the cell, or 23.6 a nm²", "face": "Ru(10-15)", "about": "Part of a network of reactions for the thermal atomic layer deposition of Ru on itself. The slab was cut from the crystal at rev-vdW-DF2's lattice (a = 2.711, c = 4.276 Å), and is 7.2 Å thick, with its lowest 50% of atoms held. It has narrow (0001) terraces, between steps of both close-packed sorts. In rev-vdW-DF2's tests of this slab with Cl, CO and an adatom, a finer k-mesh than the energies' moved an energy of adsorption by up to 0.01 eV (0.6%), a wider cell (where the site was the same) by 0.01 eV (0.6%), and more held layers by 0.13 eV (7.0%), where the percentages are of those energies' mean size.", "method": "Plane-wave PAW DFT in our DFT code. rev-vdW-DF2 made the structures and vibrations, from starts that learned potentials proposed, and r²SCAN+rVV10, optB88-vdW and RPBE are single points on those structures. optB88-vdW is close kin to rev-vdW-DF2, so their agreement shows little. RPBE has no dispersion, so it binds large fragments too weakly, to the slab and to each other. A star marks what is adsorbed. Energies are electronic, with no zero-point energy unless they say so. PET-MAD ran with D3 dispersion. The slab is Ru80, with its lowest 40 atoms held, in a cell of 1.35 nm² by 25 Å, with a dipole correction. Its k-mesh is 2×2 shifted for structures and 3×3 for energies, which are extrapolated from a Gaussian smearing of 0.2 eV. Each energy had a search for lower electronic states. rev-vdW-DF2's also tested for a magnet, and the other methods have spin only where it found one. In a bond or a structure the slab's atoms are marked (s) and the layer's (l), and z is from the slab's highest atom under the layer alone. Atoms count as bonded within 1.22 times the sum of their covalent radii plus 0.1 Å, and hollows of different stacking aren't told apart. Wavenumbers are with the slab held still, so by the reduced mass the stretch of a bond to one of its atoms is too low, by up to about half where that atom is much the lighter. The layer is held still too, so the stretch of a heavy atom's bond to one of its light atoms can be several times too low. The layer serves as the surface. Its atoms stay near their places in the lowest arrangement found in which all touch the slab, and none of the slab's moves by over about 1.8 Å. Each energy is taken against that layer alone. Whatever the equation names is added to the whole layer. Whether such a layer would form, or last at a process's temperature, isn't tested here.", "the_layer_alone_in_rev-vdW-DF2": {"copies_by_their_bonds": {"B to 2 Ru": 10, "B to 3 Ru": 10, "B to 4 Ru": 4, "B to 6 Ru": 3, "B to 5 Ru": 3, "B to 1 Ru": 1, "B to 7 Ru": 1}, "contacts_of_bonding_length_between_copies": {"B–B": 46}, "copies_under_a_slab_atom": 3, "it_rebuilds_the_face": "It moves atoms of the slab by up to about 1.6 Å."}, "known_errors": ["Against 9 binding energies of H, O and small molecules on Ru, Rh and Ir, derived from measurements, the mean absolute error was 0.33 eV (29% of the mean size) in rev-vdW-DF2, 0.49 (43%) in r²SCAN+rVV10, 0.33 (29%) in optB88-vdW and 0.29 (25%) in RPBE. In rev-vdW-DF2, all of them were too strong. RPBE's error is mostly that of NH₃ and two alkanes, which it binds too weakly or not at all. In rev-vdW-DF2, 7 differences between them of over 0.2 eV (0.61 on average) were 25% off, and 100% had the right sign. So rev-vdW-DF2 missed our pass mark (0.2 eV and 25%, with differences under 50% off and 85% right in sign). Trends between faces are barely tested. No measured case had a halogen, a precursor or a large ligand, or was on Mo or a compound.", "That check is of clean faces. Among spectators only two values were checked, water's binding among O on Ru and CO's barrier to burning among O on Rh (with 0.44 of a layer, against the measured 0.5), and the mean absolute error was 0.18 eV (20% of the mean size) in rev-vdW-DF2, 0.33 (37%) in r²SCAN+rVV10, 0.18 (21%) in optB88-vdW and 0.27 (30%) in RPBE. These are too few for a pass.", "A lower arrangement may exist. A fragment that is no step's reactant has seldom had such a start.", "Of 161 random states and tops on covered faces, a search twice as long from another seed found one lower by over 0.1 eV for 29 (18%), by 1.12 eV at most, and only a higher one for 25. It found one for 1 of the 2 that had none.", "In 14 random cases with no spin in the narrower cells, VASP's r²SCAN+rVV10 gave the saddles' heights over their two ends within 0.008 eV of this program's on average (1.0% of their mean size), and 0.04 eV at worst."], "search": "The learned potential PET-MAD relaxed 32 starts. Another learned potential relaxed the lowest again, with more starts. DFT relaxed 5 of the proposed structures.", "reaction": "0.5 H2(g) → H*", "its_energy_eV": {"covered": {"rev-vdW-DF2": -0.71, "r²SCAN+rVV10": -0.75, "optB88-vdW": -0.63, "RPBE": -0.68, "range": "0.12 eV, 17% of their mean size (0.12 eV without RPBE)", "signs": "agree"}, "clean": {"rev-vdW-DF2": -0.64, "r²SCAN+rVV10": -0.76, "optB88-vdW": -0.61, "RPBE": -0.53}}, "rise_from_the_clean_face_eV": {"rev-vdW-DF2": -0.07, "r²SCAN+rVV10": 0.01, "optB88-vdW": -0.02, "RPBE": -0.15, "range": "0.16 eV, of values near zero (0.08 eV without RPBE)", "signs": "too near zero to tell"}, "in_rev-vdW-DF2": {"bonded": "H to 1 B", "bonded_on_the_clean_face": "H to 2 Ru", "bonds_to_the_slab_Å": {"H1–B(l)": [1.2]}, "bader_charge_e": -0.5, "work_function_eV": {"the_layer_alone": 5.26, "with_it": 5.25}, "wavenumbers_cm-1": "583 631 2414", "structure_Å": "H1 0.00 0.00 2.84; B(l) -0.24 -0.07 1.66"}, "run_times": ["a search for a fragment's layers with the learned potential PET-MAD (112 atoms): 5,247 s on 16 vCPUs (AMD EPYC).", "anneals by molecular dynamics, and relaxations with a learned potential, and not DFT (112 atoms): 122 s on one shared H100.", "relaxations with a learned potential, and not DFT, 2 runs (112 to 113 atoms): 3 to 6 s each on one shared H100.", "rev-vdW-DF2 relaxation of a slab in our DFT code, 10 runs (112 to 113 atoms): 153 to 498 s each on 16 vCPUs (AMD EPYC, Intel Xeon).", "rev-vdW-DF2 single point on a slab in our DFT code, with a search for lower electronic states, 4 runs (112 to 113 atoms): 128 to 864 s each on 16 vCPUs (AMD EPYC, Intel Xeon).", "a search for a fragment's poses with the learned potential PET-MAD (113 atoms): 110 s on 16 vCPUs (AMD EPYC).", "r²SCAN+rVV10 single point on a slab in our DFT code, with a search for lower electronic states, 2 runs (112 to 113 atoms): 504 to 571 s each on 16 vCPUs (Intel Xeon).", "optB88-vdW single point on a slab in our DFT code, with a search for lower electronic states, 2 runs (112 to 113 atoms): 129 to 180 s each on 16 vCPUs (Intel Xeon).", "RPBE single point on a slab in our DFT code, with a search for lower electronic states, 2 runs (112 to 113 atoms): 87 to 92 s each on 16 vCPUs (AMD EPYC, Intel Xeon).", "rev-vdW-DF2 force constants of an adsorbate by finite differences in our DFT code (113 atoms): 364 s on 16 vCPUs (Intel Xeon)."]}